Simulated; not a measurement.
{"formula": "Mg8Sn2Si", "space_group": "C2/m", "property": "orbital make-up of the electronic states", "method": {"name": "r²SCAN, with Löwdin's projections of the states", "program": "our DFT code", "known_error": "In our tests on 61 crystals, our DFT code and VASP agreed within 0.05 eV on a centre and 1 point on a share nine times in ten, but another choice of orbitals often changes a share by 10 to 60% of itself, and typically moves a centre by 0.1 eV, or by 0.3 for an early metal's d and 0.7 for a metal's p."}, "notes": ["Our DFT code projects the states on free atoms' orbitals, made orthogonal by Löwdin's method, and our own script averages over energy, so counts and shares are approximate.", "A shell's centre is the mean energy of the middle 80% of its filled states, over all its element's atoms, and its marks are the means around their 10% and 90% points. Its count includes its share of the bonds, so a formally empty shell has one too.", "Energies are from the Fermi level, and states are counted down to −17 eV. A shell may have gaps between its marks, so its centre is a mean and needn't be a level. Weight in a distant band can pull a mark far out, and the centre too.", "Densities of states are of both spins, and are converged to about 5%, except beside narrow peaks and in dips. Those at the Fermi level are averaged over about 0.1 eV, so beside a steep edge they take in its tail.", "These states are calculated without spin–orbit coupling, which would split Sn 5p."], "caution": "Some of these results are doubtful; see the notes after them.", "structure": {"cell": {"a": 18.618, "b": 4.502, "c": 6.133, "beta": 100.45}, "sites": [["Mg", "4i", 0.0893, 0, 0.4463], ["Mg", "4i", 0.1439, 0, 0.9883], ["Mg", "4i", 0.2795, 0, 0.7089], ["Mg", "4i", 0.4786, 0, 0.2402], ["Sn", "4i", 0.3226, 0, 0.279], ["Si", "2a", 0, 0, 0]], "relaxed_in": "r²SCAN", "starting_structure": "a calculated one from the Alexandria database"}, "values": {"filled_shells": {"Sn 5s": {"electrons_per_atom": 1.8, "centre_eV": -7.84, "lower_mark_eV": -9.1, "upper_mark_eV": -3.6}, "Sn 5p": {"electrons_per_atom": 4.4, "centre_eV": -2.84, "lower_mark_eV": -5.0, "upper_mark_eV": -0.9}, "Si 3p": {"electrons_per_atom": 4.3, "centre_eV": -2.89, "lower_mark_eV": -4.8, "upper_mark_eV": -1.1}}, "states_at_the_fermi_level_per_eV_per_atom": 0.29, "mean_states_per_eV_per_atom_in_ranges_from_the_fermi_level": {"−1.5 to 0 eV": 0.31, "−0.3 to 0 eV": 0.29, "0 to 0.3 eV": 0.3, "0 to 1.5 eV": 0.39}, "shares_at_the_fermi_level_percent": {"Sn 5p": 19, "Si 3p": 7, "Sn 5s": 3, "the rest": 72}, "states_at_the_fermi_level_per_eV_per_atom_of_its_element": {"Sn 5s": 0.04, "Sn 5p": 0.3, "Si 3p": 0.22}}, "ground_state": {"method": "r²SCAN", "program": "our DFT code", "energy_above_hull_meV_per_atom": 146, "magnetic_order": "none"}, "notes_on_the_results": {"notes": ["Within 1.5 eV of the Fermi level the density of states, per eV and atom and averaged over about 0.1 eV, is highest (0.49) at +1.00 eV. Within 1.5 eV of the Fermi level it is lowest (0.28) at −0.05 eV.", "The rest of the states lies in shells that aren't named, such as most elements' outer s, or in no orbital, as between the atoms. At the Fermi level it is so large that the named shells are a poor description. Most metals' empty p shells aren't projected on, so their neighbours' counts and shares take in part of that weight."]}, "run_times": {"this_property": ["Our DFT code, r²SCAN single point with density of states (11 atoms, 384 k-points, 2,475-point k-mesh for the density of states): 54 s on 16 vCPUs (AMD EPYC)."]}}